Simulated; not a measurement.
{"formula": "C8H10BaN4O8", "space_group": "P-1", "property": "spin–orbit splittings at the band edges", "method": {"name": "r²SCAN with spin–orbit coupling", "program": "dft", "known_error": "In our tests on 11 semiconductors with no atom heavier than tellurium, r²SCAN's split-off energies were typically 5% under the measured ones (in Carrier and Wei, arXiv:cond-mat/0403409), while its gaps are usually too narrow, and its spin splittings have had only one test against measurement (Sakano et al., arXiv:1205.3005)."}, "notes": ["The bands, and so the gap, were made self-consistent with spin–orbit coupling, with no atom moved.", "The crystal has an inversion, which with time reversal keeps every level twofold, so no band's spins are split.", "Coordinates of k are in the reciprocal axes of the conventional cell.", "The remaining notes are on the crystal's structure and ground state.", "The gap in r²SCAN+rVV10 is typically 20 to 30% too narrow, by our tests."], "structure": {"cell": {"a": 7.329, "b": 9.653, "c": 9.749, "alpha": 64.34, "beta": 71.92, "gamma": 81.04}, "sites": [["Ba", "2i", 0.2135, 0.385, 0.1118], ["C", "2i", 0.1069, 0.3017, 0.7932], ["C", "2i", 0.0971, 0.2745, 0.559], ["C", "2i", 0.149, 0.1189, 0.628], ["C", "2i", 0.187, 0.0568, 0.7746], ["C", "2i", 0.3056, 0.9397, 0.2011], ["C", "2i", 0.3398, 0.8783, 0.35], ["C", "2i", 0.3952, 0.7248, 0.4195], ["C", "2i", 0.3923, 0.6902, 0.1883], ["O", "2i", 0.0828, 0.3822, 0.8687], ["O", "2i", 0.0649, 0.3451, 0.4252], ["O", "2i", 0.1648, 0.663, 0.8315], ["O", "2i", 0.2417, 0.9191, 0.8466], ["O", "2i", 0.2546, 0.0765, 0.1273], ["O", "2i", 0.4273, 0.6577, 0.5547], ["O", "2i", 0.4356, 0.2052, 0.2996], ["O", "2i", 0.4221, 0.6077, 0.1132], ["N", "2i", 0.0784, 0.3595, 0.6475], ["N", "2i", 0.1638, 0.1523, 0.8519], ["N", "2i", 0.3309, 0.8386, 0.1279], ["N", "2i", 0.4201, 0.636, 0.334], ["H", "2i", 0.0327, 0.4741, 0.6066], ["H", "2i", 0.1933, 0.1116, 0.9608], ["H", "2i", 0.1876, 0.7601, 0.8328], ["H", "2i", 0.1615, 0.0476, 0.5656], ["H", "2i", 0.2475, 0.6612, 0.732], ["H", "2i", 0.3255, 0.9522, 0.4099], ["H", "2i", 0.3039, 0.8765, 0.0188], ["H", "2i", 0.4535, 0.8483, 0.7439], ["H", "2i", 0.4722, 0.5236, 0.38], ["H", "2i", 0.477, 0.2419, 0.3639]], "relaxed_in": "r²SCAN+rVV10", "starting_structure": "a measured one from the Crystallography Open Database"}, "values": {"r²SCAN_gap_without_the_coupling_eV": 3.97, "r²SCAN_gap_with_the_coupling_eV": 3.97, "valence_top_at": "near k = (0.17, 0.42, 0.33)", "conduction_bottom_at": "zone-boundary point k = (0, 0.5, 0.5)", "valence_spin_splitting_meV": 0, "valence_spin_splitting_coefficient_α_eV_Å": 0, "conduction_spin_splitting_meV": 0, "conduction_spin_splitting_coefficient_α_eV_Å": 0}, "ground_state": {"method": "r²SCAN+rVV10", "program": "dft", "energy_above_hull_meV_per_atom": 69, "magnetic_order": "none"}, "notes_on_the_results": {"notes": ["Without the coupling, neither edge is a threefold level that lies clear of the other bands, so no split-off energy is given."]}, "run_times": {"this_property": ["r²SCAN single point, 2 runs (62 atoms): 12 s (24 k-points) and 29 s (80 k-points) on 16 vCPUs (AMD EPYC).", "r²SCAN single point with band energies, 2 runs (62 atoms, 24 k-points): 22 s (bands at 29 k-points) and 36 s (bands at 76 k-points) on 16 vCPUs (AMD EPYC).", "r²SCAN+SOC single point with band energies (62 atoms, 24 k-points, with a search for the band edges over many further k-points): 37 s on 16 vCPUs (AMD EPYC).", "Together these used 36 vCPU-minutes."]}}